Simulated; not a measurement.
{"material": "amorphous Ge₂₂S₆₃Te₁₅", "family": "selector and phase-change alloys", "design": {"base": "S", "second": "Ge", "second_percent": 22, "third": "Te", "third_percent": 15, "fourth": null, "fourth_percent": 0}, "nominal_atomic_percent": {"Ge": 22.0, "S": 63.0, "Te": 15.0}, "method": "One cell of this glass, which learned potentials quenched from the melt and DFT then relaxed. One cell's values scatter about the glass's. The melts were cooled under a load, which was chosen to bring six trial glasses near their measured densities. So fast a quench leaves more disorder than a real glass has, and the composition may really crystallise or unmix. VASP then calculated the cells in r²SCAN+rVV10 at one k-point, without spin. A cell counts as relaxed if no force is over 0.15 eV/Å. A learned potential proposes how the ions follow a strain or a field, and directions in which it slides are pinned. That can leave one cell's modulus a fifth too high. The moduli are Voigt's averages, an upper bound. Neighbours are counted within 0.4 Å of the sum of their covalent radii but not across four-membered rings, and their means are over the atoms. The mean bond length averages each kind of bond's median. The formation energy is from the elements' crystals and molecules, whose runs had their own cutoff and k-meshes, with no correction. The electrons' responses are plain r²SCAN's. The spectrum is of independent electrons on a finer mesh, with the empty bands raised by HSE06's shift. Tauc's line is fitted where α is 100,000 to 400,000 per cm. The index is at 1550 nm, from that spectrum alone. The index leaves out the defects' absorption, below the Tauc gap or under 0.25 eV in r²SCAN. A nearly gapless cell's index can be a fifth from the others'.", "check_against_measurements": {"summary": "Against measurements on chalcogenide films and glasses, this method's mean error, and its root-mean-square error in a change, were: density 3% low and 4% (32 cases, and 1 with no value); Young's modulus 14% low and 20% (32 cases); index 7% high and 11% (18 cases); dielectric constant κ 4% high and 24% (8 cases, and 2 with no value); Tauc gap 22% low and 29% (27 cases). Over amorphous materials of all sorts, they were 1% high and 2% for 50 bond lengths, and 1% high and 13% for 53 coordination numbers. Between like materials the Tauc gap did no better than predicting no change. There were too few cases to judge dielectric constant κ. No formation energy or thermal conductivity was compared.", "properties": {"density": {"bar": "met", "least_change_taken_as_resolved": "10%"}, "Young's modulus": {"bar": "missed, with an error in a change of 20%, against a bar of 13% and 44% for predicting no change", "least_change_taken_as_resolved": "22%"}, "refractive index": {"bar": "missed, with an error in a change of 11%, against a bar of 3.5% and 22% for predicting no change", "least_change_taken_as_resolved": "13%"}, "mean bond length": {"bar": "missed, with an error in a change of 2.7% among films, against a bar of 2% and 22% for predicting no change", "least_change_taken_as_resolved": "4%"}, "mean coordination number": {"bar": "missed, with an error in a change of 13% (15% among films), against a bar of 10% and 69% for predicting no change", "least_change_taken_as_resolved": "17%"}}, "failed": {"Tauc gap, between like materials": "an error in a change of 29%, against a bar of 9% and 24% for predicting no change"}}, "atoms_in_the_cell": {"Ge": 22, "S": 63, "Te": 15}, "density_g_per_cm3": 3.134, "youngs_modulus_gpa": 13.578, "mean_coordination": 2.48, "mean_bond_length_angstrom": 2.288, "formation_energy_ev_per_atom": -0.146, "static_dielectric_constant": 7.283, "refractive_index": 2.329, "tauc_gap_ev": 1.727, "bulk_modulus_gpa": 10.987, "shear_modulus_gpa": 5.246, "electronic_dielectric_constant": 5.393, "hse06_gap_between_levels_at_gamma_ev": 1.78, "failures": [], "structure_from_the_learned_potential": {"cubic_cell_side_angstrom": 14.239, "positions_angstrom": {"Ge": [[0.734, 4.004, 13.407], [13.532, 12.872, 7.98], [5.519, 8.512, 9.803], [2.281, 2.528, 10.441], [8.506, 12.994, 12.202], [1.79, 3.5, 4.838], [5.217, 2.552, 10.686], [4.388, 1.25, 4.854], [5.052, 13.673, 2.292], [8.156, 2.957, 10.987], [11.936, 12.762, 5.5], [8.332, 6.292, 9.775], [13.848, 10.412, 14.233], [1.951, 1.025, 7.249], [8.799, 9.529, 9.044], [6.196, 13.571, 13.954], [0.045, 11.109, 10.862], [13.208, 5.856, 7.306], [8.902, 11.402, 6.891], [2.216, 5.544, 1.042], [2.853, 10.534, 10.307], [4.34, 10.572, 7.251]], "S": [[6.605, 1.234, 4.496], [13.081, 9.834, 12.218], [9.609, 14.139, 10.609], [4.75, 8.41, 7.718], [9.835, 7.915, 10.129], [6.9, 2.526, 9.192], [1.071, 2.522, 8.588], [5.207, 11.946, 0.927], [6.279, 13.027, 11.809], [2.13, 5.193, 6.31], [11.613, 7.4, 7.099], [8.418, 13.928, 14.237], [3.896, 8.849, 11.301], [3.763, 0.863, 10.684], [12.935, 12.706, 10.112], [13.919, 12.637, 0.345], [12.123, 0.11, 7.082], [13.869, 5.678, 9.434], [4.168, 1.049, 7.061], [10.02, 11.397, 8.828], [6.593, 5.22, 7.031], [6.956, 13.699, 3.489], [12.419, 9.536, 1.45], [3.371, 13.876, 3.679], [0.503, 2.534, 11.772], [7.194, 8.179, 2.073], [12.428, 3.848, 6.692], [1.49, 13.172, 7.844], [12.822, 13.875, 3.763], [5.753, 11.75, 5.952], [8.404, 9.229, 6.858], [12.853, 4.199, 14.026], [9.582, 11.075, 12.368], [0.626, 6.532, 5.98], [3.875, 3.27, 4.07], [10.468, 7.006, 13.828], [3.738, 4.215, 10.533], [9.157, 3.473, 0.726], [9.947, 1.704, 11.51], [4.156, 6.398, 1.613], [1.699, 9.683, 0.258], [6.227, 6.52, 10.472], [1.907, 11.882, 11.817], [12.006, 5.079, 10.062], [6.994, 10.111, 10.198], [10.542, 2.475, 1.855], [6.532, 2.622, 12.497], [0.978, 9.877, 9.247], [9.866, 12.153, 4.995], [8.525, 5.557, 7.667], [7.19, 6.133, 13.835], [7.09, 12.672, 7.198], [9.262, 4.099, 4.723], [0.969, 1.474, 5.327], [4.213, 11.787, 9.104], [0.227, 3.982, 3.339], [5.12, 1.016, 0.696], [13.085, 11.173, 6.561], [0.813, 5.907, 2.804], [9.182, 4.885, 11.276], [1.493, 6.104, 13.231], [8.151, 9.416, 3.347], [2.23, 3.327, 0.696]], "Te": [[3.895, 9.451, 3.633], [11.473, 7.693, 4.703], [5.413, 4.734, 0.285], [1.418, 8.945, 2.556], [8.774, 11.279, 1.848], [12.413, 1.783, 0.45], [2.342, 10.597, 5.643], [11.138, 5.138, 3.599], [8.051, 9.873, 13.853], [8.918, 6.066, 1.409], [6.316, 6.597, 5.057], [12.504, 7.133, 0.786], [11.6, 2.995, 8.843], [11.935, 13.076, 1.655], [7.22, 4.531, 3.425]]}}, "structure_relaxed_by_dft": {"cubic_cell_side_angstrom": 14.311, "positions_angstrom": {"Ge": [[0.712, 3.885, 13.547], [13.557, 13.085, 8.198], [5.548, 8.574, 9.754], [2.345, 2.543, 10.558], [8.495, 13.072, 12.119], [1.727, 3.534, 4.929], [5.289, 2.571, 10.787], [4.298, 1.212, 4.79], [4.968, 13.727, 2.148], [8.242, 3.017, 11.023], [11.983, 13.04, 5.67], [8.402, 6.32, 9.71], [13.853, 10.486, 0.181], [1.971, 1.082, 7.355], [8.839, 9.593, 8.986], [6.144, 13.625, 13.87], [0.033, 11.191, 11.043], [13.423, 5.988, 7.492], [8.957, 11.525, 6.87], [2.269, 5.486, 1.065], [2.842, 10.585, 10.363], [4.316, 10.644, 7.26]], "S": [[6.498, 1.243, 4.311], [13.067, 10.017, 12.435], [9.601, 14.26, 10.536], [4.727, 8.466, 7.679], [9.883, 7.983, 10.069], [6.935, 2.65, 9.249], [1.244, 2.708, 8.645], [5.106, 12.004, 0.752], [6.257, 13.088, 11.722], [2.199, 5.243, 6.342], [11.687, 7.325, 7.084], [8.365, 13.96, 14.175], [3.939, 8.883, 11.284], [3.838, 0.869, 10.683], [12.927, 12.747, 10.306], [14.015, 12.676, 0.69], [12.116, 0.255, 7.336], [14.04, 5.942, 9.658], [4.173, 0.94, 7.013], [10.041, 11.485, 8.837], [6.567, 5.402, 6.974], [6.844, 13.732, 3.408], [12.335, 9.61, 1.567], [3.271, 13.97, 3.548], [0.537, 2.466, 11.853], [7.556, 8.148, 2.333], [12.842, 3.904, 6.979], [1.453, 13.388, 8.174], [12.732, 14.18, 3.884], [5.755, 11.811, 5.954], [8.494, 9.338, 6.775], [12.891, 4.028, 14.164], [9.596, 11.141, 12.278], [0.752, 6.649, 6.106], [3.801, 3.281, 4.126], [10.557, 6.947, 13.899], [3.784, 4.229, 10.812], [9.206, 3.408, 0.518], [10.016, 1.709, 11.484], [4.242, 6.347, 1.527], [1.597, 9.589, 0.244], [6.306, 6.599, 10.447], [1.959, 11.907, 11.941], [12.209, 5.276, 10.275], [7.004, 10.207, 10.09], [10.395, 2.26, 1.671], [6.654, 2.587, 12.564], [0.911, 9.955, 9.383], [9.954, 12.368, 5.043], [8.512, 5.456, 7.635], [7.296, 6.099, 13.931], [7.09, 12.76, 7.16], [8.991, 3.755, 4.659], [0.919, 1.494, 5.45], [4.176, 11.852, 9.119], [0.182, 4.051, 3.398], [5.089, 1.012, 0.563], [13.16, 11.441, 6.701], [0.919, 5.905, 2.851], [9.263, 4.966, 11.276], [1.387, 6.009, 13.355], [9.018, 9.335, 3.111], [2.253, 3.258, 0.747]], "Te": [[3.903, 9.969, 3.587], [11.56, 7.109, 4.666], [5.452, 4.721, 0.083], [1.645, 8.813, 2.516], [8.69, 11.356, 1.746], [12.439, 1.649, 0.443], [2.3, 10.873, 5.671], [11.148, 4.482, 3.905], [8.089, 9.984, 13.756], [9.043, 5.974, 1.412], [6.658, 6.848, 4.974], [12.446, 7.255, 0.984], [11.857, 3.154, 9.086], [11.93, 13.054, 1.895], [7.095, 4.639, 3.39]]}}, "run_times": ["melt and quench on a learned NEP in LAMMPS, and an anneal on PET-MAD-S 1.6, 6 runs (100 atoms): 906 to 940 s each on 4 vCPUs (AMD EPYC).", "r²SCAN+rVV10 relaxation in VASP, 6 runs (100 atoms): 739 to 1,735 s each on 16 vCPUs (AMD EPYC, Intel Xeon).", "r²SCAN response to a field in VASP, 2 runs (100 atoms): 1,862 to 3,242 s each on 16 vCPUs (AMD EPYC).", "r²SCAN+rVV10 force constants in VASP, 2 runs (100 atoms): 829 to 977 s each on 16 vCPUs (AMD EPYC).", "r²SCAN+rVV10 elastic constants in VASP, 6 runs (100 atoms): 1,189 to 1,757 s each on 16 vCPUs (AMD EPYC).", "HSE06 levels in VASP, 4 runs (100 atoms): 183 to 861 s each on 16 vCPUs (AMD EPYC).", "r²SCAN optical spectrum in VASP, 4 runs (100 atoms): 401 to 1,154 s each on 16 vCPUs (AMD EPYC, Intel Xeon).", "r²SCAN response to a field in VASP, with no result, 2 runs: 72 to 177 s each on 16 vCPUs (AMD EPYC, Intel Xeon)."]}